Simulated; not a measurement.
{"material": "monolayer ZrSe₂ on PtTe₂", "family": "contacts to monolayer semiconductors", "design": {"channel": "ZrSe2", "contact": "PtTe2", "face": null}, "system": "monolayer ZrSe₂ on PtTe₂", "channel": "ZrSe₂", "contact": "PtTe₂", "contact_structure": "1T", "contact_face": "(0001)", "method": "One unstrained sheet on a slab of the contact, relaxed in r²SCAN+rVV10 by our DFT code, with 0.1 eV of Gaussian smearing, from a structure that the learned potential PET-MAD had chosen and relaxed. The free sheet's HSE06 band edges, with spin–orbit shifts from r²SCAN in VASP, are placed by the electrostatic potential at the sheet's innermost atoms. The values are the cells' weighted mean.", "check_against_measurements": {"summary": "Against published spectra of 18 monolayers on clean conductors (such as those of Bruix et al.), hole barriers were 0.20 eV off (root mean square, and 0.64 at worst), and the change from one channel to another 0.13 eV off, while three monolayer transistors' electron barriers (Xing et al. and Liu et al.) were 0.16 to 0.63 eV under the calculated ones. The change from one contact to another is much less sure: in those spectra it was 0.23 eV off, no better than predicting no change (0.20), and in devices, mostly of thicker flakes that were calculated as one sheet, it was 0.34 eV off against 0.42, a gain that rests on one laboratory's series, with only 5 of 14 large calculated changes measured at half their size or more. One more measured contact gave no result, as its relaxation didn't settle. A later comparison, with one spectrum each of MoSSe, WSSe, PtTe₂, phosphorene, arsenene and PbI₂ (such as that of Sakano et al.), was worse: their hole barriers were 0.38 eV off (0.73 for phosphorene), and a change of channel 0.41 eV, against 0.73 for predicting none. Beyond those, only the dichalcogenides of Mo and W, PtSe₂, InSe and GaSe were compared. The other properties, the metallic compounds and most of the other contacts weren't.", "properties": {"electron barrier": {"bar": "missed, with an error of 0.23 eV in a change of contact in spectra, against 0.20 for predicting no change, though it met the bar in devices and, over all the spectra, for a change of channel", "least_change_taken_as_resolved": "0.45 eV"}, "hole barrier": {"bar": "missed, with an error of 0.23 eV in a change of contact in spectra, against 0.20 for predicting no change, though it met the bar in devices and, over all the spectra, for a change of channel", "least_change_taken_as_resolved": "0.45 eV"}}, "failed": {"a barrier's change between two contacts, against spectra": "an error in a change of 0.23 eV, against a bar of 0.40 and 0.20 for predicting no change, though it beat that against devices"}}, "limits": "This is an ideal, clean and static contact to an undoped sheet, unlike a metal that is evaporated straight onto one. The free sheet's edges are moved rigidly, which leaves out the contact's screening of the gap and the mixing of their states. Barriers read from transistors can be far lower. Only pure Fe, Co and Ni have spin, and no charge density wave is looked for, though a contact's free top layer can relax into one. The sheet can shift one thin slab's work function by up to about 0.3 eV.", "definitions": "The electron barrier is the sheet's conduction edge less the Fermi level, and the hole barrier the Fermi level less its valence edge. The spacing is between the two facing planes of atoms. The work of separation parts the two without letting either relax.", "free_sheet": {"structure": "1T", "lattice_A": [3.792, 3.792], "ionisation_energy_eV": 6.015, "electron_affinity_eV": 4.972}, "values": {"electron_barrier_eV": 0.226, "hole_barrier_eV": 0.817, "work_function_of_slab_underside_eV": 4.412, "vacuum_level_change_on_adding_sheet_eV": 0.752, "rigid_work_of_separation_J_per_m2": 0.283, "spacing_between_outer_planes_A": 3.375}, "cells": [{"contact_thickness": "2 layers", "contact_strains": [0.0426, -0.0348], "area_A2": 199.28, "weight": 1, "values": {"electron_barrier_eV": 0.226, "hole_barrier_eV": 0.817, "work_function_of_slab_underside_eV": 4.412, "vacuum_level_change_on_adding_sheet_eV": 0.752, "rigid_work_of_separation_J_per_m2": 0.283, "spacing_between_outer_planes_A": 3.375}, "largest_force_eV_per_A": 0.006, "structure_from_learned_potential": {"cell_A": [[-3.792, 13.137, 0.0], [-15.169, 0.0, 0.0], [0.0, 0.0, 28.813]], "symbols": ["Zr", "Se", "Se", "Zr", "Se", "Se", "Zr", "Se", "Se", "Zr", "Se", "Se", "Zr", "Se", "Se", "Zr", "Se", "Se", "Zr", "Se", "Se", "Zr", "Se", "Se", "Zr", "Se", "Se", "Zr", "Se", "Se", "Zr", "Se", "Se", "Zr", "Se", "Se", "Zr", "Se", "Se", "Zr", "Se", "Se", "Zr", "Se", "Se", "Zr", "Se", "Se", "Te", "Te", "Te", "Te", "Te", "Te", "Te", "Te", "Te", "Te", "Te", "Te", "Te", "Te", "Pt", "Pt", "Pt", "Pt", "Pt", "Pt", "Pt", "Pt", "Pt", "Pt", "Pt", "Pt", "Pt", "Pt", "Te", "Te", "Te", "Te", "Te", "Te", "Te", "Te", "Te", "Te", "Te", "Te", "Te", "Te", "Te", "Te", "Te", "Te", "Te", "Te", "Te", "Te", "Te", "Te", "Te", "Te", "Te", "Te", "Pt", "Pt", "Pt", "Pt", "Pt", "Pt", "Pt", "Pt", "Pt", "Pt", "Pt", "Pt", "Pt", "Pt", "Te", "Te", "Te", "Te", "Te", "Te", "Te", "Te", "Te", "Te", "Te", "Te", "Te", "Te"], "positions_A": [[-19.52, 8.077, 20.162], [-19.514, 10.256, 21.74], [-17.625, 9.168, 18.574], [-21.434, 11.356, 20.22], [-21.423, 13.534, 21.813], [-19.554, 12.468, 18.653], [-23.32, 14.656, 20.275], [-23.322, 16.871, 21.797], [-21.412, 15.731, 18.71], [-25.203, 17.944, 20.199], [-25.214, 20.15, 21.727], [-23.279, 19.012, 18.625], [-15.723, 8.069, 20.157], [-15.721, 10.263, 21.71], [-13.834, 9.17, 18.558], [-17.635, 11.348, 20.173], [-17.597, 13.522, 21.766], [-15.749, 12.46, 18.581], [-19.525, 14.631, 20.27], [-19.497, 16.849, 21.796], [-17.652, 15.712, 18.653], [-21.403, 17.93, 20.246], [-21.408, 20.158, 21.742], [-19.51, 18.988, 18.629], [-11.941, 8.074, 20.141], [-11.961, 10.259, 21.713], [-10.048, 9.199, 18.581], [-13.843, 11.36, 20.146], [-13.836, 13.537, 21.73], [-11.93, 12.489, 18.601], [-15.734, 14.633, 20.186], [-15.705, 16.833, 21.74], [-13.829, 15.734, 18.598], [-17.614, 17.915, 20.205], [-17.613, 20.137, 21.72], [-15.731, 18.998, 18.584], [-8.153, 8.081, 20.155], [-8.168, 10.254, 21.745], [-6.257, 9.196, 18.594], [-10.058, 11.371, 20.194], [-10.074, 13.549, 21.779], [-8.152, 12.496, 18.67], [-11.943, 14.657, 20.196], [-11.943, 16.856, 21.742], [-10.009, 15.755, 18.656], [-13.828, 17.929, 20.163], [-13.838, 20.129, 21.707], [-11.917, 19.025, 18.579], [0.31, -0.118, 15.276], [-2.704, 2.683, 15.253], [-6.758, 1.704, 15.288], [-10.81, 0.788, 15.304], [-1.636, 6.452, 15.282], [-5.68, 5.481, 15.302], [-9.743, 4.547, 15.333], [-13.812, 3.641, 15.292], [-4.57, 9.259, 15.294], [-8.635, 8.304, 15.326], [-12.735, 7.384, 15.313], [-7.545, 12.057, 15.274], [-11.629, 11.101, 15.3], [-15.696, 10.192, 15.294], [-15.558, 2.096, 13.902], [-3.384, 4.904, 13.9], [-7.442, 3.945, 13.94], [-11.496, 3.021, 13.941], [-17.458, 8.664, 13.899], [-6.347, 7.712, 13.935], [-10.415, 6.769, 13.959], [-14.487, 5.85, 13.918], [-5.251, 11.473, 13.905], [-9.322, 10.512, 13.928], [-13.394, 9.585, 13.914], [-4.456, 1.132, 13.897], [-8.516, 0.185, 13.915], [-16.362, 12.41, 13.905], [-2.143, 0.549, 12.546], [-5.148, 3.356, 12.558], [-9.202, 2.411, 12.58], [-13.248, 1.495, 12.561], [-4.053, 7.125, 12.555], [-8.115, 6.168, 12.6], [-12.173, 5.242, 12.59], [-16.242, 4.315, 12.55], [-7.016, 9.923, 12.573], [-11.086, 8.976, 12.581], [-15.156, 8.061, 12.549], [-10.009, 12.719, 12.558], [-14.068, 11.797, 12.549], [-2.95, 10.88, 12.544], [0.0, 0.0, 9.754], [-2.98, 2.815, 9.754], [-7.043, 1.877, 9.754], [-11.106, 0.938, 9.754], [-1.896, 6.568, 9.754], [-5.959, 5.63, 9.754], [-10.022, 4.692, 9.754], [-14.086, 3.753, 9.754], [-4.876, 9.384, 9.754], [-8.939, 8.445, 9.754], [-13.002, 7.507, 9.754], [-7.856, 12.199, 9.754], [-11.919, 11.26, 9.754], [-15.982, 10.322, 9.754], [-15.801, 2.19, 8.384], [-3.612, 5.005, 8.384], [-7.675, 4.066, 8.384], [-11.738, 3.128, 8.384], [-17.697, 8.758, 8.384], [-6.591, 7.82, 8.384], [-10.655, 6.881, 8.384], [-14.718, 5.943, 8.384], [-5.508, 11.573, 8.384], [-9.571, 10.635, 8.384], [-13.634, 9.696, 8.384], [-4.695, 1.251, 8.384], [-8.758, 0.313, 8.384], [-16.614, 12.511, 8.384], [-2.348, 0.626, 7.0], [-5.327, 3.441, 7.0], [-9.39, 2.502, 7.0], [-13.454, 1.564, 7.0], [-4.244, 7.194, 7.0], [-8.307, 6.256, 7.0], [-12.37, 5.317, 7.0], [-16.433, 4.379, 7.0], [-7.223, 10.009, 7.0], [-11.287, 9.071, 7.0], [-15.35, 8.132, 7.0], [-10.203, 12.824, 7.0], [-14.266, 11.886, 7.0], [-3.16, 10.948, 7.0]]}, "structure_after_dft": {"cell_A": [[-3.792, 13.137, 0.0], [-15.169, 0.0, 0.0], [0.0, 0.0, 28.813]], "symbols": ["Zr", "Se", "Se", "Zr", "Se", "Se", "Zr", "Se", "Se", "Zr", "Se", "Se", "Zr", "Se", "Se", "Zr", "Se", "Se", "Zr", "Se", "Se", "Zr", "Se", "Se", "Zr", "Se", "Se", "Zr", "Se", "Se", "Zr", "Se", "Se", "Zr", "Se", "Se", "Zr", "Se", "Se", "Zr", "Se", "Se", "Zr", "Se", "Se", "Zr", "Se", "Se", "Te", "Te", "Te", "Te", "Te", "Te", "Te", "Te", "Te", "Te", "Te", "Te", "Te", "Te", "Pt", "Pt", "Pt", "Pt", "Pt", "Pt", "Pt", "Pt", "Pt", "Pt", "Pt", "Pt", "Pt", "Pt", "Te", "Te", "Te", "Te", "Te", "Te", "Te", "Te", "Te", "Te", "Te", "Te", "Te", "Te", "Te", "Te", "Te", "Te", "Te", "Te", "Te", "Te", "Te", "Te", "Te", "Te", "Te", "Te", "Pt", "Pt", "Pt", "Pt", "Pt", "Pt", "Pt", "Pt", "Pt", "Pt", "Pt", "Pt", "Pt", "Pt", "Te", "Te", "Te", "Te", "Te", "Te", "Te", "Te", "Te", "Te", "Te", "Te", "Te", "Te"], "positions_A": [[-19.522, 8.083, 20.117], [-19.515, 10.251, 21.701], [-17.632, 9.171, 18.518], [-21.437, 11.36, 20.179], [-21.422, 13.527, 21.78], [-19.559, 12.467, 18.605], [-23.317, 14.658, 20.238], [-23.324, 16.87, 21.762], [-21.417, 15.728, 18.667], [-25.201, 17.948, 20.155], [-25.221, 20.146, 21.685], [-23.282, 19.012, 18.578], [-15.726, 8.074, 20.093], [-15.721, 10.257, 21.66], [-13.838, 9.174, 18.495], [-17.634, 11.353, 20.122], [-17.597, 13.517, 21.724], [-15.754, 12.459, 18.526], [-19.522, 14.634, 20.224], [-19.496, 16.847, 21.755], [-17.654, 15.706, 18.602], [-21.404, 17.934, 20.197], [-21.406, 20.156, 21.697], [-19.516, 18.986, 18.573], [-11.943, 8.076, 20.079], [-11.966, 10.251, 21.663], [-10.049, 9.201, 18.523], [-13.842, 11.364, 20.086], [-13.838, 13.529, 21.687], [-11.933, 12.491, 18.548], [-15.727, 14.636, 20.137], [-15.706, 16.83, 21.692], [-13.829, 15.728, 18.546], [-17.615, 17.917, 20.15], [-17.617, 20.134, 21.667], [-15.736, 18.996, 18.525], [-8.155, 8.084, 20.102], [-8.175, 10.244, 21.703], [-6.257, 9.197, 18.546], [-10.06, 11.372, 20.143], [-10.078, 13.54, 21.742], [-8.154, 12.497, 18.626], [-11.937, 14.66, 20.152], [-11.949, 16.854, 21.7], [-10.008, 15.751, 18.613], [-13.827, 17.931, 20.106], [-13.846, 20.124, 21.654], [-11.916, 19.022, 18.529], [0.291, -0.12, 15.174], [-2.72, 2.685, 15.159], [-6.781, 1.716, 15.183], [-10.833, 0.794, 15.197], [-1.654, 6.451, 15.179], [-5.701, 5.49, 15.195], [-9.76, 4.554, 15.217], [-13.826, 3.64, 15.185], [-4.591, 9.259, 15.19], [-8.658, 8.31, 15.209], [-12.753, 7.385, 15.203], [-7.568, 12.059, 15.17], [-11.653, 11.108, 15.191], [-15.717, 10.192, 15.191], [-15.566, 2.091, 13.801], [-3.393, 4.902, 13.799], [-7.452, 3.95, 13.827], [-11.505, 3.021, 13.828], [-17.468, 8.66, 13.796], [-6.359, 7.712, 13.823], [-10.426, 6.771, 13.842], [-14.496, 5.846, 13.811], [-5.263, 11.469, 13.802], [-9.336, 10.516, 13.817], [-13.408, 9.586, 13.807], [-4.467, 1.136, 13.798], [-8.529, 0.191, 13.808], [-16.373, 12.406, 13.8], [-2.145, 0.545, 12.468], [-5.146, 3.355, 12.476], [-9.201, 2.412, 12.488], [-13.249, 1.488, 12.475], [-4.054, 7.12, 12.47], [-8.117, 6.17, 12.503], [-12.175, 5.239, 12.498], [-16.243, 4.308, 12.47], [-7.02, 9.923, 12.484], [-11.092, 8.979, 12.49], [-15.159, 8.057, 12.465], [-10.011, 12.726, 12.474], [-14.07, 11.797, 12.464], [-2.954, 10.873, 12.46], [0.0, 0.0, 9.889], [-2.98, 2.815, 9.889], [-7.043, 1.877, 9.889], [-11.106, 0.938, 9.889], [-1.896, 6.568, 9.889], [-5.959, 5.63, 9.889], [-10.022, 4.692, 9.889], [-14.086, 3.753, 9.889], [-4.876, 9.384, 9.889], [-8.939, 8.445, 9.889], [-13.002, 7.507, 9.889], [-7.856, 12.199, 9.889], [-11.919, 11.26, 9.889], [-15.982, 10.322, 9.889], [-15.801, 2.19, 8.547], [-3.612, 5.005, 8.547], [-7.675, 4.066, 8.547], [-11.738, 3.128, 8.547], [-17.697, 8.758, 8.547], [-6.591, 7.82, 8.547], [-10.655, 6.881, 8.547], [-14.718, 5.943, 8.547], [-5.508, 11.573, 8.547], [-9.571, 10.635, 8.547], [-13.634, 9.696, 8.547], [-4.695, 1.251, 8.547], [-8.758, 0.313, 8.547], [-16.614, 12.511, 8.547], [-2.348, 0.626, 7.166], [-5.327, 3.441, 7.166], [-9.39, 2.502, 7.166], [-13.454, 1.564, 7.166], [-4.244, 7.194, 7.166], [-8.307, 6.256, 7.166], [-12.37, 5.317, 7.166], [-16.433, 4.379, 7.166], [-7.223, 10.009, 7.166], [-11.287, 9.071, 7.166], [-15.35, 8.132, 7.166], [-10.203, 12.824, 7.166], [-14.266, 11.886, 7.166], [-3.16, 10.948, 7.166]]}}], "notes_on_the_results": {"notes": ["in the slab's own method the sheet's conduction edge lies at +0.05 eV from the Fermi level, so with 0.1 eV of smearing electrons enter that band and hold the Fermi level there; the electron barrier uses HSE06's edge with its spin–orbit shift, which lies at +0.18 eV from that one"]}, "run_times": ["starting structure from the learned potential PET-MAD (132 atoms): 27 s on 16 vCPUs (Intel Xeon).", "r²SCAN+rVV10 relaxation in our DFT code (132 atoms): 1,899 s on 60 vCPUs (AMD EPYC).", "r²SCAN+rVV10 single point in our DFT code (132 atoms): 200 s on 60 vCPUs (AMD EPYC).", "r²SCAN+rVV10 single points on the whole and its two parts in our DFT code (132 atoms): 543 s on 60 vCPUs (AMD EPYC)."]}